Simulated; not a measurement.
{"formula": "C14H12N4PbS2", "space_group": "Pc", "property": "surface energy and band edges", "of": {"face": "(1 0 0)", "terminations": ["S (out of HS), with half a plane of C at 0.77 Å, N at 1.38 Å and Pb at 2.18 Å beneath it as cut", "H, with half a plane of C at 1.05 Å, N at 1.33 Å, H (out of HS) at 1.72 Å and C at 2.02 Å beneath it as cut"]}, "method": {"name": "r²SCAN+rVV10 on a slab, with HSE06 for the band edges that are marked so", "program": "dft", "known_error": "In our tests on ten faces, ionisation energies were on average 0.4 eV off in HSE06 and 0.8 in r²SCAN, and up to 1.1 and 1.7 too low (MgO), and seven faces' affinities 0.3 and 0.4 eV off on average, and up to 0.9 and 1.2; the surface energy is untested."}, "notes": ["The band edges are the crystal's own, and leave out the face's states in the gap, which either side may hold.", "Layers, chains or molecules can stay where the learned potential left them, with forces under the limit, so the outer atoms' moves are unsure.", "The cut isn't flat, but goes round some atoms.", "The cut breaks 2.5 Pb–N (2.69 Å) bonds per nm², for the two new faces together.", "The slab's two sides differ, so its energy and stress are their means, and any pair of numbers is in the order of the terminations.", "The slab is bare and stoichiometric. A learned potential (PET-OMat) chose its cut and starting positions, from which r²SCAN+rVV10 relaxed it, with its middle held. A reconstruction may have been missed.", "The remaining notes are on the crystal's structure and ground state.", "The gap in r²SCAN+rVV10 is typically 20 to 30% too narrow, by our tests."], "caution": "Some of these results are doubtful; see the notes after them.", "values": {"mean_surface_energy_J_per_m2": 0.22, "ionisation_energy_eV": [6.7, 6.08], "electron_affinity_eV": [3.44, 2.81], "ionisation_energy_hse06_eV": [7.07, 6.48], "electron_affinity_hse06_eV": [3.04, 2.45], "filled_surface_states_above_valence_top_eV": 0.2, "mean_tensile_surface_stress_averaged_over_directions_N_per_m": 0.0, "outer_atoms_move_out_from_slab_middle_A": [{"S": -0.35}, {"H": -0.39}]}, "structure": {"cell": {"a": 11.221, "b": 5.608, "c": 14.122, "beta": 118.69}, "sites": [["Pb", "2a", 0.0051, 0.0929, 0.0067], ["C", "2a", 0.1537, 0.4352, 0.7065], ["C", "2a", 0.1479, 0.4552, 0.4426], ["C", "2a", 0.2519, 0.2956, 0.787], ["C", "2a", 0.313, 0.2977, 0.2152], ["C", "2a", 0.3873, 0.3678, 0.8361], ["C", "2a", 0.4176, 0.4244, 0.2974], ["C", "2a", 0.4933, 0.2362, 0.9318], ["C", "2a", 0.4833, 0.303, 0.0341], ["C", "2a", 0.5821, -0.0185, 0.1781], ["C", "2a", 0.5963, 0.195, 0.1337], ["C", "2a", 0.692, 0.1099, 0.7695], ["C", "2a", 0.7232, 0.3051, 0.1844], ["C", "2a", 0.8199, 0.4075, 0.5075], ["C", "2a", 0.828, 0.201, 0.2748], ["N", "2a", 0.0869, 0.3638, 0.9212], ["N", "2a", 0.1826, 0.3637, 0.1709], ["N", "2a", 0.8134, 0.0029, 0.8174], ["N", "2a", 0.8556, 0.4171, 0.9824], ["H", "2a", 0.0473, 0.3865, 0.6705], ["H", "2a", 0.2218, 0.1364, 0.8138], ["H", "2a", 0.3337, 0.1341, 0.1844], ["H", "2a", 0.3845, 0.2463, 0.0237], ["H", "2a", 0.4796, 0.0435, 0.9191], ["H", "2a", 0.5212, 0.3588, 0.3325], ["H", "2a", 0.4862, 0.1142, 0.6417], ["H", "2a", 0.4875, 0.4973, 0.0418], ["H", "2a", 0.5948, 0.2801, 0.9445], ["H", "2a", 0.6841, 0.2739, 0.8068], ["H", "2a", 0.7403, 0.4724, 0.1543], ["H", "2a", 0.9269, 0.2855, 0.3155], ["S", "2a", 0.2266, 0.2026, 0.4653], ["S", "2a", 0.7708, 0.1665, 0.5415]], "relaxed_in": "r²SCAN+rVV10", "starting_structure": "a measured one from the Crystallography Open Database", "slab": {"atoms": 198, "thickness_A": 29.5, "surface_cell": {"a": 5.61, "b": 14.12, "gamma": 90.0}}}, "ground_state": {"method": "r²SCAN+rVV10", "program": "dft", "energy_above_hull_meV_per_atom": 222, "magnetic_order": "none"}, "notes_on_the_results": {"notes": ["Relaxing moves H atoms by up to 1.2 Å, so the values are of a face that has rearranged, and may no longer end as it was cut.", "The values leave out spin–orbit coupling, which takes the crystal's gap from 3.27 to 3.23 eV, and can move both band edges.", "The remaining notes are on the crystal's structure and ground state.", "Its volume ends 6% smaller than in the measured structure from which it began. The calculation leaves out thermal and zero-point expansion."]}, "run_times": {"this_property": ["The learned potential PET-OMat, first guess at the structure, which DFT may not use (66 atoms): 35 s on 4 vCPUs (AMD EPYC).", "The learned potential PET-OMat, screening and relaxations of candidate slabs, 9 runs: from 8 s (at most 128 atoms) to 19 min (at most 200 atoms, 11 faces) on 16 vCPUs, summing to 48 min.", "r²SCAN+rVV10 single point, 13 runs: from 14 s (66 atoms, 28 k-points) to 2.1 min (330 atoms, 4 k-points, cell with vacuum) on 16 vCPUs (AMD EPYC), summing to 11 min.", "r²SCAN+rVV10 relaxation in a fixed cell, 2 runs (6 k-points, cell with vacuum): 76 s (132 atoms, 10 steps) and 3.6 min (198 atoms, 16 steps) on 16 vCPUs (AMD EPYC).", "r²SCAN+rVV10 single point with band energies, 3 runs: from 12 s (66 atoms, 12 k-points, bands at 1 k-point) to 2.3 min (198 atoms, 8 k-points, bands at 18 k-points, cell with vacuum) on 16 vCPUs (AMD EPYC), summing to 2.7 min.", "HSE06 single point (66 atoms, 8 k-points): 26 s on 32 vCPUs (AMD EPYC).", "HSE06 single point (132 atoms, 3 k-points, cell with vacuum): 1.9 min on 16 vCPUs (AMD EPYC).", "Together these used 19 vCPU-hours.", "These runs were for 5 cuts of its faces together."]}}